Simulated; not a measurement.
{"formula": "W2Mo3Si3", "space_group": "Ibam", "property": "optical response and colour of a metal", "method": {"name": "r²SCAN", "program": "dft", "known_error": "In our tests on 21 metals, its reflectance near 633 nm missed the measured one by 4 percentage points in the median, but by 19 to 28 in copper, TiN and AuAl₂, and in an earlier test by 38 in VN."}, "notes": ["The spectrum is that of independent particles, without local fields or spin–orbit coupling. The free electrons' damping isn't calculated, but taken as 0.1 eV. The transitions between bands are smeared by 0.1 eV, and their lifetimes, which would smooth peaks and dips, are left out.", "A reflectance is a flat surface's at normal incidence, and the colour is that of its mirror reflection in daylight. They and ε are means over polarisations. The film is free-standing and has that mean ε, and the sunlight is AM1.5G. The sphere is far smaller than the wavelength, and a value for a range is a mean over photon energy. The dip is the lowest clear local minimum from 390 to 750 nm, and its place is only rough.", "The lowest plasmon is taken as the first energy at which ε₁ rises through zero with an ε₂ under 2, or under 5 if that zero is sharp. The strongest peak of energy loss can lie far higher. Over 8 eV ε₁ often grazes zero, so the plasmon can be many eV wide, and another zero could have counted. Its energy hasn't been tested against measurement."], "structure": {"cell": {"a": 9.633, "b": 9.65, "c": 4.897}, "sites": [["W", "8j", 0.2239, 0.4246, 0], ["Mo", "4a", 0, 0, 0.25], ["Mo", "8j", 0.0778, 0.7235, 0], ["Si", "4b", 0.5, 0, 0.25], ["Si", "8j", 0.1661, 0.1683, 0]], "relaxed_in": "r²SCAN", "starting_structure": "a calculated one from the Materials Project"}, "values": {"unscreened_plasma_energy_of_free_electrons_eV": 3.48, "least_unscreened_plasma_energy_over_polarisations_eV": 3.37, "polarisation_of_plasmon_and_onset": "none, as they are those of the mean ε", "lowest_plasmon_eV": 23.05, "interband_onset_eV": null, "reflectance_percent": {"450 nm": 56, "550 nm": 53, "633 nm": 55, "650 nm": 56}, "permittivity_at_633_nm": {"ε1": 0.48, "ε2": 22}, "dip_in_reflectance": {"wavelength_nm": 520, "reflectance_percent": 51}, "interband_ε2": {"0.5 eV": 84, "0.75 eV": 79, "1 eV": 61, "1.25 eV": 46, "1.5 eV": 36, "2 eV": 22, "3 eV": 20, "5 eV": 12}, "colour_CIELAB": {"L*": 78, "a*": 3, "b*": -2, "C*": 3}, "sunlight_absorbed_by_an_opaque_piece_percent": 38, "daylight_through_a_10_nm_film_percent": 20, "width_of_hyperbolic_range_eV": 0.0, "absorption_of_a_small_sphere_in_water_um2_per_um3": {"400 to 700 nm": 11, "700 to 1350 nm": 3.7}, "mean_interband_ε2_from_800_to_2500_nm": 60}, "ground_state": {"method": "r²SCAN", "program": "dft", "energy_above_hull_meV_per_atom": 18, "magnetic_order": "none"}, "notes_on_the_results": {"notes": ["The free electrons' plasma energy is 3.48 eV (3.6 along a, 3.5 along b and 3.4 along c). The mean ε₁ first rises through zero at 0.52 eV, but with an ε₂ of 90 that is too damped to count as a plasmon. The lowest zero that is sharp, or has little loss, is the plasmon at 23.05 eV.", "The mean ε₂ of the transitions between bands is already over 1 at 0.3 eV, the lowest energy that is looked at, so no onset is given. A clear window, in which it stays under 1 just above the plasmon, is looked for only where the plasmon lies under 5 eV.", "At 633 nm, by axis, ε is −0.28 + 20i along a, 2.7 + 20i along b and −1.0 + 27i along c. Depending on the polarisation, it reflects 54% along a, 52% along b and 59% along c, a contrast of 7 points.", "The absorption of a small sphere of it in water has no strong, clear peak between 0.5 and 5 eV, but rises to 41 μm² per μm³ by 5 eV. The sphere's plasmon needs ε₁ near −3.5 and a small ε₂.", "From 4.33 eV to 6.38 eV, ε₁ is negative for one polarisation and positive for another, and that is the widest of several such stretches. But to count as hyperbolic it has to be larger in size than ε₂ in both, and no such range is 0.05 eV wide. Within that stretch it comes nearest at 5.96 eV, where ε is −1.6 + 9.4i along a, −1.8 + 9.2i along b and 2.4 + 10i along c."]}, "run_times": {"this_property": ["r²SCAN single point with independent-particle optics (16 atoms, 320 k-points, 121 empty bands, k·p interpolation between the k-points): 80 min on 16 vCPUs (AMD EPYC)."]}}